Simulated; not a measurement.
{"formula": "YAu8In2", "space_group": "C2/m", "property": "optical response and colour of a metal", "method": {"name": "r²SCAN", "program": "dft", "known_error": "In our tests on 21 metals, its reflectance near 633 nm missed the measured one by 4 percentage points in the median, but by 19 to 28 in copper, TiN and AuAl₂, and in an earlier test by 38 in VN."}, "notes": ["The spectrum is that of independent particles, without local fields or spin–orbit coupling. The free electrons' damping isn't calculated, but taken as 0.1 eV. The transitions between bands are smeared by 0.1 eV, and their lifetimes, which would smooth peaks and dips, are left out.", "A reflectance is a flat surface's at normal incidence, and the colour is that of its mirror reflection in daylight. They and ε are means over polarisations. The film is free-standing and has that mean ε, and the sunlight is AM1.5G. The sphere is far smaller than the wavelength, and a value for a range is a mean over photon energy.", "r²SCAN puts the filled d bands of Au too high, so any transitions from them begin too low, in a true metal by some tenths of an eV.", "The lowest plasmon is taken as the first energy at which ε₁ rises through zero with an ε₂ under 2, or under 5 if that zero is sharp. The strongest peak of energy loss can lie far higher. Over 8 eV ε₁ often grazes zero, so the plasmon can be many eV wide, and another zero could have counted. Its energy hasn't been tested against measurement."], "structure": {"cell": {"a": 13.606, "b": 4.721, "c": 8.068, "beta": 123.94}, "sites": [["Y", "2a", 0, 0, 0], ["Au", "4i", 0.0754, 0, 0.7174], ["Au", "4i", 0.1813, 0, 0.4708], ["Au", "4i", 0.3288, 0, 0.9324], ["Au", "4i", 0.4503, 0, 0.7137], ["In", "4i", 0.3105, 0, 0.2794]], "relaxed_in": "r²SCAN", "starting_structure": "a calculated one from the Alexandria database"}, "values": {"unscreened_plasma_energy_of_free_electrons_eV": 5.29, "least_unscreened_plasma_energy_over_polarisations_eV": 4.41, "polarisation_of_plasmon_and_onset": "in the direction in which the crystal conducts best", "lowest_plasmon_eV": 10.97, "interband_onset_eV": null, "reflectance_percent": {"450 nm": 59, "550 nm": 65, "633 nm": 65, "650 nm": 64}, "permittivity_at_633_nm": {"ε1": -9.3, "ε2": 19}, "interband_ε2": {"0.5 eV": 100, "0.75 eV": 65, "1 eV": 45, "1.25 eV": 28, "1.5 eV": 21, "2 eV": 18, "3 eV": 9.4, "5 eV": 5.4}, "plasmonic_quality_−ε1/ε2_at_633_nm": 0.5, "colour_CIELAB": {"L*": 84, "a*": -1, "b*": 5, "C*": 5}, "sunlight_absorbed_by_an_opaque_piece_percent": 30, "daylight_through_a_10_nm_film_percent": 25, "width_of_hyperbolic_range_eV": 0.0, "absorption_of_a_small_sphere_in_water_um2_per_um3": {"400 to 700 nm": 19, "700 to 1350 nm": 4.1}, "mean_interband_ε2_from_800_to_2500_nm": 48}, "ground_state": {"method": "r²SCAN", "program": "dft", "energy_above_hull_meV_per_atom": 39, "magnetic_order": "none"}, "notes_on_the_results": {"notes": ["The free electrons' plasma energy is 5.29 eV (6.0 along b, 5.4 at 20° from a and 4.4 at 54° from c). The plasmon is given for light polarised in the direction in which the crystal conducts best. With the transitions between bands, the lowest plasmon lies at 10.97 eV, where that polarisation's ε₁ rises through zero and ε₂, with the free electrons' part, is 1.8.", "For light polarised in the direction in which the crystal conducts best, the ε₂ of the transitions between bands is already over 1 at 0.3 eV, the lowest energy that is looked at, so no onset is given. A clear window, in which it stays under 1 just above the plasmon, is looked for only where the plasmon lies under 5 eV.", "At 633 nm, by axis, ε is −15 + 16i at 3° from c, −8.6 + 18i along b and −4.6 + 21i nearly perpendicular to the bc plane. Depending on the polarisation, the reflectance runs from 60 to 71%, a contrast of 11 points.", "The absorption of a small sphere of it in water has no strong, clear peak between 0.5 and 5 eV, but rises to 80 μm² per μm³ by 5 eV. The sphere's plasmon needs ε₁ near −3.5 and a small ε₂.", "From 5.59 eV to 5.96 eV, ε₁ is negative for one polarisation and positive for another. But to count as hyperbolic it has to be larger in size than ε₂ in both, and no such range is 0.05 eV wide. Within that stretch it comes nearest at 5.76 eV, where ε is −0.49 + 4.8i at 23° from a and 0.27 + 5.0i at 11° from c."]}, "run_times": {"this_property": ["r²SCAN single point with independent-particle optics (11 atoms, 288 k-points, 144-point k-mesh for the optics, 165 bands, k·p interpolation between the k-points): 66 s on 16 vCPUs (Intel Xeon)."]}}